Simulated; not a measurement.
{"formula": "NiZr6N4", "space_group": "Cmcm", "property": "electric field gradients and quadrupole couplings", "method": {"name": "r²SCAN", "program": "our DFT code", "known_error": "In our tests on 74 crystals, 83 quadrupole couplings of various elements lay typically 10% from the measured ones, and within 25% four times in five, though small ones can be far off."}, "notes": ["The gradients are for atoms at rest. Vzz is the tensor's principal value of largest size. A coupling is the size of eQVzz/h, for the isotope's tabulated quadrupole moment Q (Stone, IAEA, INDC(NDS)-0833, 2021). A site's number counts its element's sites in the structure's order.", "The gradient at Ni is less sure than the known error says. In our repeats of gradients over 0.3 × 10²¹ V/m² that passed our other checks, our DFT code's and VASP's sizes differed by over a quarter at 17 of 48 sites of Ni and 12 of 44 of Ir, against 4% of all others."], "structure": {"cell": {"a": 3.278, "b": 10.959, "c": 17.076}, "sites": [["Ni", "4c", 0, 0.1577, 0.25], ["Zr", "4a", 0, 0, 0], ["Zr", "4c", 0, 0.8391, 0.25], ["Zr", "8f", 0, 0.2751, 0.0797], ["Zr", "8f", 0, 0.4602, 0.6545], ["N", "8f", 0, 0.0941, 0.6211], ["N", "8f", 0, 0.3634, 0.5397]], "relaxed_in": "r²SCAN", "starting_structure": "a calculated one from the Alexandria database"}, "values": {"sites": {"Ni": {"Vzz_1e21_V_per_m2": 5.69, "asymmetry": 0.58, "isotope": "61Ni", "quadrupole_coupling_size_MHz": 22.3, "highest_NQR_line_MHz": 11.8}, "Zr1": {"Vzz_1e21_V_per_m2": -2.44, "asymmetry": 0.14, "isotope": "91Zr", "quadrupole_coupling_size_MHz": 10.4, "highest_NQR_line_MHz": 3.11}, "Zr2": {"Vzz_1e21_V_per_m2": -1.95, "asymmetry": 0.31, "isotope": "91Zr", "quadrupole_coupling_size_MHz": 8.31, "highest_NQR_line_MHz": 2.45}, "Zr3": {"Vzz_1e21_V_per_m2": -1.16, "asymmetry": 0.14, "isotope": "91Zr", "quadrupole_coupling_size_MHz": 4.95, "highest_NQR_line_MHz": 1.48}, "Zr4": {"Vzz_1e21_V_per_m2": -2.03, "asymmetry": 0.27, "isotope": "91Zr", "quadrupole_coupling_size_MHz": 8.62, "highest_NQR_line_MHz": 2.55}, "N1": {"Vzz_1e21_V_per_m2": -0.23, "asymmetry": 0.08, "Vzz_axis": "at 53° to its shortest bond (to Zr)", "isotope": "14N", "quadrupole_coupling_size_MHz": 0.112, "highest_NQR_line_MHz": 0.086}, "N2": {"Vzz_1e21_V_per_m2": -0.52, "asymmetry": 0.34, "Vzz_axis": "towards a neighbouring Zr", "isotope": "14N", "quadrupole_coupling_size_MHz": 0.258, "highest_NQR_line_MHz": 0.216}}}, "ground_state": {"method": "r²SCAN", "program": "our DFT code", "energy_above_hull_meV_per_atom": 0, "magnetic_order": "none"}, "notes_on_the_results": {"notes": ["By Löwdin's projections, N1's p orbital along the axis of Vzz holds 1.41 electrons, and the two across it 1.41 each on average; N2's p orbital along the axis of Vzz holds 1.41 electrons, and the two across it 1.41 each on average. These counts move charge from anions to cations, so they compare only between sites with like neighbours, and to about 0.03 electron. In our tests an imbalance of under 0.2 electron followed the gradient poorly.", "At Ni, Zr1, Zr2, Zr3 and Zr4, a coarser mesh of k-points may change the gradient by up to a quarter, or by 0.04 × 10²¹ V/m² where it is small."]}, "run_times": {"this_property": ["Our DFT code, r²SCAN single point with electric field gradients, 2 runs (22 atoms): 20 s (300 k-points) and 59 s (640 k-points) on 16 vCPUs (Intel Xeon).", "Our DFT code, r²SCAN single point (22 atoms, 300 k-points): 46 s on 16 vCPUs (Intel Xeon).", "Together these used 33 vCPU-minutes."]}}